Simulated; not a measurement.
{"subject": "Diffusion of one Mo adatom on α-cristobalite SiO₂(101) with 4.9 single silanols per nm²", "series": ["Adatoms on α-cristobalite SiO₂(101) with 4.9 single silanols per nm², in which the adatom changes"], "substrate": "The cell has H₁₆O₆₄Si₃₂ and one adatom, in 12.86 × 12.86 Å at 99°, and is 23.8 Å high. The slab was cut from the bulk crystal, with two sheets of tetrahedra. Its lowest layers are held at the bulk's places, and their cut bonds are capped with H. Its top was annealed with the learned potential PET-MAD-S 1.6, and r²SCAN+rVV10 then chose among several forms. Its lattice constants are r²SCAN+rVV10's. The clean slab was relaxed in each semilocal method, also from one random shake, which found nothing lower by over 0.02 eV.", "method": {"r²SCAN+rVV10": "Plane-wave PAW in the DFT code, with a cutoff of 570 eV (the middle of a smooth one), 2 × 2 k-points centred on Γ, Gaussian smearing of 0.01 eV extrapolated to zero, and a dipole correction. Spin is collinear, with a free moment. Each site and saddle is converged to 0.03 eV/Å on DFT's own forces, and each saddle's DFT curvature along its path is negative or nearly zero, unless a doubt says otherwise. Forces had an SCF tolerance of 1e-6 eV an atom, which is looser than the default. Each energy had the default, and the program's search for lower electronic states.", "rev-vdW-DF2": "Converged in the same way in the same cell, with a cutoff of 510 eV. Its points began at r²SCAN+rVV10's, and it had no search of its own for other sites or paths.", "PBEsol": "Converged in the same way in the same cell, with a cutoff of 510 eV. Its points began at r²SCAN+rVV10's, and it had no search of its own for other sites or paths.", "HSE06+D3(BJ)": "Single points on r²SCAN+rVV10's structures, at 510 eV, with the search for lower electronic states. D3 has its published weights, under which its coefficients can jump along a path, so the barriers are HSE06's without it. Only each route's highest saddle was repeated.", "search": "The learned potential PET-MAD-S v1.6.0, corrected to this case's 357 r²SCAN+rVV10 points, proposed the structures. From 28 unlike places it found 80 sites and traced 75 paths between sites. Exchange with the surface's atoms isn't covered. Every energy here is DFT's, but which sites a saddle joins, and the stability of each point in other directions, rest on that corrected potential. Two uncorrected potentials also relaxed starts on and between the surface's caps. DFT tried 3 proposals of theirs, which gave no site under the lowest until then. Routes that stop at a minimum beneath the surface weren't sought.", "left_out": "The energies have no zero-point or thermal part, and no spin–orbit coupling. The cell is neutral, and the surface has no defects but those named."}, "known_errors": ["Against 87 measured barriers on flat faces, mostly of metals, r²SCAN+rVV10's median error is 26% (0.08 eV), more often too high than too low, which misses our mark of 20%. Between cases that share an adatom or a substrate and differ by over 0.1 eV, it has the right order in 169 of 186 pairs, with a mean error of 47% of the mean difference. The measurements have errors too, and those of different laboratories sometimes differ severalfold. Only 9 of them aren't on metals (Ge(001), Si(001), TiO2(110), graphene), and there the median error is 31% (0.09 eV), or 26% in PBEsol.", "Against 26 measured adsorption energies of metal atoms, nearly all on metals, r²SCAN+rVV10's median error is 26% (0.53 eV; always guessing the measured median gives 15%), and it binds too strongly in 21. That misses our mark of 10%.", "A harder search from other starts, begun on another potential, was made for 19 random cases of this sort (4 slower ones, on the less symmetric faces above all, had not ended, and may do worse). It changed 1 of 18 barriers by over 0.03 eV (+0.12 eV), and 3 more had a value in only one of the searches. Rearranged structures are only met by chance, and it met one over 0.1 eV below the usual search's lowest in 4 of those cases. In one its lowest site was 0.1 eV (3%) lower.", "Thicker or wider slabs of this sort weren't tried with an adatom."], "meanings": "An adsorption energy is from the clean slab and the free atom, and is negative where the atom binds. A barrier for hopping is the highest saddle on the lowest route that was found from the adatom's lowest site to a copy of it, less that site's energy. A structure counts as rearranged, and not as a site, if an atom of the slab has left its place, or if the adatom lies over 2 Å below where it would touch the slab from above (by covalent radii). The capping O isn't counted in that height, so a site may lie between the caps or under them. At a site no such O has come off the slab. Hydrogen isn't counted in that height, and at a site the hydrogens may have turned, and one may have left its atom, by up to 4.2 Å.", "doubts": ["Some of these results are doubtful; see the notes after them."], "energies_eV": {"adsorption energy": {"r²SCAN+rVV10": -2.112, "rev-vdW-DF2": -2.278, "PBEsol": -2.312, "HSE06+D3(BJ)": -2.126}, "adsorption energy in the rearranged structure": {"r²SCAN+rVV10": -3.334}}, "not_found": ["r²SCAN+rVV10 has no barrier for hopping in the easiest direction, as its search ended with no route whose site and highest saddle it had both matched to converged ones."], "agreement_between_methods": ["The adsorption energy spans 0.200 eV among these 4 methods, or 9% of their mean size.", "They agree on the sign of each energy that more than one of them gives."], "sites_and_saddles_in_r²SCAN+rVV10": {"lowest site": {"nearest_neighbours_A": "1 H at 1.72, 1 O at 1.98, 1 O at 2.25", "height_over_the_clean_slab's_outermost_atom_A": 0.23, "most_displaced_atom_of_the_slab_but_any_H_that_keeps_its_bond": "H, by 2.33 Å, with its neighbours 1 Mo at 1.72 Å", "adatom's_Bader_charge_e": 1.13, "adatom's_Hirshfeld_moment_muB": 3.58, "cell's_moment_muB": 4.0, "highest_filled_and_lowest_empty_level_at_the_sampled_k_points_from_the_vacuum_eV": {"r²SCAN+rVV10": [-4.58, -2.11], "HSE06+D3(BJ)": [-5.24, -1.82]}, "atoms_around_the_adatom_A": "Mo 0.00 0.00 0.00; H -1.59 -0.43 0.51; O 0.14 1.96 -0.23; O 0.45 -2.13 -0.56; H 1.32 -2.42 -0.25; H -2.75 0.83 -0.08; Si 0.29 2.58 -1.69; O 0.53 1.42 -2.85; Si 0.16 -2.48 -2.17; O 2.65 0.12 -2.10; O 0.61 -1.24 -3.10; Si 1.46 0.15 -3.21; O -2.71 -0.62 -2.34; O -3.37 1.33 -0.65; O -1.39 -2.83 -2.39; O 3.66 -1.47 -0.38; O -1.06 3.36 -2.14"}, "rearranged structure": {"energy_over_the_lowest_site_eV": -1.222, "nearest_neighbours_A": "1 H at 1.68, 1 H at 1.71, 1 O at 1.89, 1 O at 1.91", "height_over_the_clean_slab's_outermost_atom_A": 0.52, "most_displaced_atom_of_the_slab_but_any_H_that_keeps_its_bond": "H, by 3.67 Å, with its neighbours 1 Mo at 1.71 Å", "adatom's_Bader_charge_e": 1.82, "adatom's_Hirshfeld_moment_muB": 1.74, "cell's_moment_muB": 2.0, "highest_filled_and_lowest_empty_level_at_the_sampled_k_points_from_the_vacuum_eV": {"r²SCAN+rVV10": [-5.78, -3.78]}, "atoms_around_the_adatom_A": "Mo 0.00 0.00 0.00; H -0.07 -0.85 1.45; H -0.25 1.55 0.67; O -1.51 -0.54 -1.00; O 1.78 -0.22 -0.66; O 0.67 1.29 -2.39; H -1.41 2.58 -0.12; Si 2.08 0.52 -2.09; Si -1.78 -1.16 -2.48; H 2.17 -2.79 -0.78; O -0.93 -2.53 -2.61; O -2.08 3.08 -0.61; O -1.27 -0.08 -3.57; Si -0.49 1.34 -3.55; O 2.30 -0.59 -3.23; O 3.30 1.56 -2.00"}}, "clean_surface": {"band_edges_on_a_Γ_centred_2x2_mesh_from_the_vacuum_eV": {"r²SCAN+rVV10": [-8.31, -1.59], "HSE06+D3(BJ)": [-9.17, -1.4]}, "the_same_at_the_k_points_of_the_adatom's_runs,_which_can_miss_the_edges": {"r²SCAN+rVV10": [-8.31, -1.59], "HSE06+D3(BJ)": [-9.17, -1.4]}}, "free_atom": {"moment_muB": {"r²SCAN+rVV10": 6.0, "rev-vdW-DF2": 6.0, "PBEsol": 6.0, "HSE06+D3(BJ)": 6.0}}, "notes_on_the_results": {"doubts": ["The search in r²SCAN+rVV10 stopped at its limit of paths or time, with rival routes untraced, so a barrier may be too high.", "The search met a structure in which the atom has gone beneath the surface, or displaced or reacted with its atoms, and which is 1.22 eV lower in r²SCAN+rVV10. So any barriers are those of a metastable adatom, and the barrier to that structure, which wasn't calculated, may be lower.", "At the lowest site one O–H bond has gone from 0.96 to 3.05 Å, with that H 1.72 Å from the adatom. So the adsorption energy includes a partial or whole reaction with the surface, and a hop may break and remake such bonds.", "At the rearranged structure an atom far from the adatom has moved by 0.4 Å, so its energy probably depends on the cell's size."]}, "run_times": ["r²SCAN+rVV10 relaxation of a clean slab (112 atoms): 386 s on 16 vCPUs (Intel Xeon).", "search for sites and paths on the learned potential PET-MAD-S v1.6.0 (113 atoms): 6,850 s on 16 vCPUs (AMD EPYC).", "r²SCAN+rVV10 single points that steer the search in the DFT code, 64 runs (113 atoms): 158 to 1,115 s each on 16 vCPUs (AMD EPYC, AMD EPYC 9755, Intel Xeon, Intel Xeon 6975P-C, Intel Xeon Platinum 8488C).", "search for sites and paths on the learned potential PET-MAD-S v1.6.0, corrected to the DFT points so far, 12 runs (113 atoms): 7,470 to 15,780 s each on 16 vCPUs (AMD EPYC, Intel Xeon).", "r²SCAN+rVV10 points that settle a minimum, and its search for lower states, in the DFT code, 11 runs (113 atoms): 379 to 2,461 s each on 16 vCPUs (AMD EPYC, Intel Xeon).", "r²SCAN+rVV10 points that settle a saddle, and its search for lower states, in the DFT code, 11 runs (113 atoms): 210 to 1,522 s each on 16 vCPUs (AMD EPYC, AMD EPYC 9755, Intel Xeon).", "search for sites between the caps, on the learned potential PET-MAD-S v1.6.0 (113 atoms): 364 s on 16 vCPUs (Intel Xeon).", "search for sites between the caps, on the learned potential PET-OMat-S v1.0.0 (113 atoms): 275 s on 16 vCPUs (AMD EPYC).", "r²SCAN+rVV10 points that settle a minimum, and its search for lower states, in the DFT code, 9 runs (113 atoms): 60 to 101 s each on one H100.", "r²SCAN+rVV10 single points that steer the search in the DFT code, 14 runs (113 atoms): 13 to 24 s each on one H100.", "r²SCAN+rVV10 points that settle a saddle, and its search for lower states, in the DFT code, 4 runs (113 atoms): 39 to 94 s each on one H100.", "r²SCAN+rVV10 single point of a clean slab, with the search for lower states, in the DFT code (112 atoms): 105 s on 16 vCPUs (AMD EPYC).", "r²SCAN+rVV10 states of a free atom in the DFT code (1 atoms): 34 s on 8 vCPUs (AMD EPYC).", "r²SCAN+rVV10 single point of a clean slab, for its band edges, in the DFT code (112 atoms): 8 s on one H200.", "rev-vdW-DF2 relaxation of a clean slab, 2 runs (112 atoms): 16 to 21 s each on one H100.", "rev-vdW-DF2 points that settle a minimum, and its search for lower states, in the DFT code, 2 runs (113 atoms): 75 to 109 s each on one H100.", "PBEsol relaxation of a clean slab, 2 runs (112 atoms): 14 to 26 s each on one H100.", "PBEsol points that settle a minimum, and its search for lower states, in the DFT code, 2 runs (113 atoms): 49 to 75 s each on one H100.", "rev-vdW-DF2 single point of a clean slab, with the search for lower states, in the DFT code (112 atoms): 19 s on one H100.", "rev-vdW-DF2 states of a free atom in the DFT code (1 atoms): 24 s on 8 vCPUs (AMD EPYC).", "PBEsol single point of a clean slab, with the search for lower states, in the DFT code (112 atoms): 16 s on one H100.", "PBEsol states of a free atom in the DFT code (1 atoms): 13 s on 8 vCPUs (AMD EPYC).", "HSE06+D3(BJ) single point of a clean slab, with the search for lower states, in the DFT code (112 atoms): 36 s on one H100.", "HSE06+D3(BJ) states of a free atom in the DFT code (1 atoms): 25 s on 8 vCPUs (AMD EPYC).", "HSE06+D3(BJ) single point of a clean slab, for its band edges, in the DFT code (112 atoms): 13 s on one H100.", "HSE06+D3(BJ) single points, with the search for lower states, in the DFT code (113 atoms): 49 s on one H100."]}